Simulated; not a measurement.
{"formula": "Ca2CoWO6", "space_group": "P2_1/c", "property": "dielectric response", "method": {"name": "r²SCAN+U (U = 2.3 eV on Co and 3 eV on W) finite displacements for the vibrations and the Born charges, by forces and Berry phases, and HSE06 perturbation theory for the electronic permittivity, at 0 K, in its magnetic order", "program": "dft", "known_error": "In our tests of this method on magnetic insulators in which HSE06 gave a value, most of them with a U, the electronic permittivity was typically 5% from the measured one (12 crystals, whose mean errors reached 10%), and the static one typically 7% (15, many measured at room temperature, whose mean errors reached 21%)."}, "notes": ["Perturbation theory here doesn't take r²SCAN with spin, so the electronic permittivity is HSE06's, on the same structure.", "The indices and the reflectance, at normal incidence, hold well below the gap and above the vibrations, and the polarisability is by Clausius and Mossotti's relation. A single permittivity is a mean over directions, and the single index and the reflectance follow from the mean electronic permittivity. The principal indices are listed lowest first, and the birefringence is their spread.", "Tensors have x along a and y in the plane of a and b, and a Born tensor is that of the atom at its site's listed position, with a row for each direction of the field. An element's sites are numbered in the structure's order.", "The listed frequencies are harmonic, at Γ and transverse, with each degenerate set given once. Stability away from Γ wasn't calculated.", "The values leave out spin–orbit coupling.", "The remaining notes are on the crystal's structure and ground state.", "In our tests on oxides, the gap in r²SCAN with a U missed measured ones by 0.5 eV on average, and was about as often too wide as too narrow.", "r²SCAN+U can choose the wrong magnetic order, or give one to a crystal that really has none."], "structure": {"cell": {"a": 5.405, "b": 5.592, "c": 9.391, "beta": 124.8}, "sites": [["Ca", "4e", 0.2335, 0.0557, 0.7474], ["Co", "2a", 0, 0, 0], ["W", "2d", 0.5, 0, 0.5], ["O", "4e", 0.1678, 0.1923, 0.455], ["O", "4e", 0.2596, 0.7173, 0.4468], ["O", "4e", 0.3554, 0.0319, 0.2608]], "relaxed_in": "r²SCAN+U (U = 2.3 eV on Co and 3 eV on W)", "starting_structure": "a measured one from the Crystallography Open Database"}, "values": {"static_permittivity": 19.7, "electronic_permittivity": 4.39, "ionic_permittivity": 15.3, "refractive_index": 2.1, "principal_refractive_indices": [2.078, 2.1, 2.109], "birefringence": 0.031, "reflectance_below_the_gap": 0.125, "electronic_polarisability_Å3_per_formula_unit": 14.8, "static_permittivity_tensor": [[18.4, 0, 0.3], [0, 19.5, 0], [0.3, 0, 21.3]], "electronic_permittivity_tensor": [[4.36, 0, 0.05], [0, 4.45, 0], [0.05, 0, 4.36]], "born_charges_e": [{"site": "Ca", "mean": 2.48, "tensor": [[2.52, 0.11, 0.12], [0.19, 2.49, 0.07], [-0.07, 0.2, 2.43]]}, {"site": "Co", "mean": 2.61, "tensor": [[2.47, 0.27, -0.26], [-0.15, 2.74, -0.08], [0.28, 0.04, 2.64]]}, {"site": "W", "mean": 7.55, "tensor": [[7.54, 0.36, 0.35], [-0.04, 7.59, -0.1], [-0.19, -0.08, 7.51]]}, {"site": "O1", "mean": -2.51, "tensor": [[-3.22, 1.07, -0.32], [1.15, -2.57, 0.21], [-0.3, 0.11, -1.73]]}, {"site": "O2", "mean": -2.53, "tensor": [[-2.44, -1.16, -0.32], [-1.12, -3.39, -0.5], [-0.28, -0.44, -1.77]]}, {"site": "O3", "mean": -2.52, "tensor": [[-1.87, 0.01, 0.48], [0.12, -1.69, 0.24], [0.6, 0.24, -4.0]]}], "infrared_active_frequencies_cm-1": [86, 102, 136, 143, 152, 169, 172, 195, 201, 216, 221, 230, 234, 245, 247, 272, 288, 299, 311, 317, 325, 333, 350, 359, 407, 427, 461, 576, 581, 595, 598, 602, 614], "permittivity_that_each_adds": [0.0, 0.13, 0.09, 0.06, 0.41, 0.25, 1.4, 0.73, 0.48, 0.06, 1.45, 1.1, 0.01, 0.95, 0.61, 0.1, 0.64, 0.02, 0.11, 1.57, 1.09, 0.42, 0.66, 1.25, 0.18, 0.03, 0.02, 0.09, 0.52, 0.45, 0.0, 0.42, 0.01], "other_optical_frequencies_cm-1": [156, 166, 175, 185, 201, 216, 218, 257, 257, 262, 298, 315, 408, 423, 456, 469, 471, 486, 573, 584, 587, 727, 807, 820], "highest_polar_longitudinal_frequency_cm-1": 764}, "measured": ["Measured: highest zone-centre phonon 825 cm⁻¹ (powder, Raman)."], "ground_state": {"method": "r²SCAN+U", "program": "dft", "energy_above_hull_meV_per_atom": 0, "magnetic_order": "antiferromagnetic"}, "notes_on_the_results": {"notes": ["Of the 15.3 that the ions add to the mean permittivity, 1.57 comes from the vibration at 317 cm⁻¹ (kinetic energy 65% O and 23% W), 1.45 from that at 221 cm⁻¹ (66% Co and 17% O) and 1.40 from that at 172 cm⁻¹ (61% Ca and 21% O). The lowest vibration that adds 0.1 or more is at 102 cm⁻¹ (70% W, 12% O and 11% Ca), and adds 0.13. The polar vibrations' mean frequency, weighted by what each adds and taken over inverse squares, is 241 cm⁻¹.", "The lowest optical vibration's kinetic energy is 61% W, 18% Ca and 16% O, and the highest one's 100% O.", "The structure's symmetry forbids piezoelectricity.", "For comparison, the crystal was relaxed again and calculated wholly in PBEsol, with a U of 3.32 eV on Co and 6.2 eV on W. Its volume there is 1.3% smaller. That gives a mean electronic permittivity of 5.19 and a static one of 21.1, with the lowest vibration at 83 cm⁻¹. That relaxation, and any run in PBEsol with phonons or Berry phases, count in this record's times, but not in its values."]}, "run_times": {"this_property": ["r²SCAN+U finite-difference Γ-point phonons with their ground state (40 atoms, 32 k-points, spin-polarised): 2.1 h on 16 vCPUs (AMD EPYC).", "r²SCAN+U single point with Berry-phase polarisation, 31 runs (40 atoms, 54 k-points, spin-polarised): 1.8 to 17 min each on 16 vCPUs, summing to 4.2 h.", "HSE06 single point (40 atoms, 12 k-points, spin-polarised): 16 min on 16 vCPUs (AMD EPYC).", "HSE06 DFPT permittivity and Born charges with their ground state (40 atoms, 12 k-points, spin-polarised): 35 min on 32 vCPUs (AMD EPYC).", "PBEsol+U single point, 3 runs (40 atoms, spin-polarised): from 15 s (24 k-points) to 28 s (96 k-points) on 16 vCPUs, summing to 68 s.", "PBEsol+U search for the lowest filling of the orbitals (40 atoms, 9 k-points, spin-polarised, light settings): 9.1 min on 4 vCPUs (AMD EPYC).", "PBEsol+U relaxation (40 atoms, 24 k-points, spin-polarised, 5 steps): 27 s on 16 vCPUs (AMD EPYC).", "PBEsol+U single point with band energies, 2 runs (40 atoms, 96 k-points, spin-polarised): 40 s (bands at 15 k-points) and 71 s (bands at 73 k-points) on 16 vCPUs.", "PBEsol+U DFPT Γ-point phonons, permittivity and Born charges with their ground state (40 atoms, 32 k-points, 128-point k-mesh for the field's response in a reduced basis, spin-polarised): 2.1 h on 16 vCPUs (AMD EPYC).", "Together these used 160 vCPU-hours."]}}